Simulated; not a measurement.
{"formula": "Sr4Pd3Pt", "space_group": "Pmm2", "property": "electric field gradients and quadrupole couplings", "method": {"name": "r²SCAN", "program": "our DFT code", "known_error": "These runs use's own PAW data, which differ from the ground state's."}, "notes": ["The gradients are for atoms at rest. Vzz is the tensor's principal value of largest size. A coupling is the size of eQVzz/h, for the isotope's tabulated quadrupole moment Q (Stone, IAEA, INDC(NDS)-0833, 2021). A site's number counts its element's sites in the structure's order.", "Spin–orbit coupling is left out, which can move the gradients at and beside Pt. In our tests it moved some heavy elements' by next to nothing, and Bi's in Bi₂Se₃ by over half.", "We haven't compared a gradient at Pt with measurement, so the known error doesn't cover it."], "values": {"sites": {"Sr1": {"Vzz_1e21_V_per_m2": -3.08, "asymmetry": 0.29, "isotope": "87Sr", "quadrupole_coupling_size_MHz": 22.7, "highest_NQR_line_MHz": 3.75}, "Sr2": {"Vzz_1e21_V_per_m2": -2.1, "asymmetry": 0.15, "isotope": "87Sr", "quadrupole_coupling_size_MHz": 15.5, "highest_NQR_line_MHz": 2.57}, "Sr3": {"Vzz_1e21_V_per_m2": -2.18, "asymmetry": 0.75, "isotope": "87Sr", "quadrupole_coupling_size_MHz": 16.1, "highest_NQR_line_MHz": 2.55}, "Sr4": {"Vzz_1e21_V_per_m2": 1.76, "asymmetry": 0.56, "isotope": "87Sr", "quadrupole_coupling_size_MHz": 13.0, "highest_NQR_line_MHz": 2.1}, "Pd1": {"Vzz_1e21_V_per_m2": 6.8, "asymmetry": 0.49, "isotope": "105Pd", "quadrupole_coupling_size_MHz": 109, "highest_NQR_line_MHz": 31.2}, "Pd2": {"Vzz_1e21_V_per_m2": 6.67, "asymmetry": 0.45, "isotope": "105Pd", "quadrupole_coupling_size_MHz": 106, "highest_NQR_line_MHz": 30.8}, "Pd3": {"Vzz_1e21_V_per_m2": 6.62, "asymmetry": 0.51, "isotope": "105Pd", "quadrupole_coupling_size_MHz": 106, "highest_NQR_line_MHz": 30.3}, "Pt": {"Vzz_1e21_V_per_m2": 17.1, "asymmetry": 0.64, "Vzz_axis": "along a"}}}, "structure": {"cell": {"a": 4.233, "b": 4.521, "c": 11.246}, "sites": [["Sr", "1a", 0, 0, 0], ["Sr", "1b", 0, 0.5, 0.2748], ["Sr", "1c", 0.5, 0, 0.4998], ["Sr", "1d", 0.5, 0.5, 0.7825], ["Pd", "1a", 0, 0, 0.7099], ["Pd", "1b", 0, 0.5, 0.5694], ["Pd", "1c", 0.5, 0, 0.2105], ["Pt", "1d", 0.5, 0.5, 0.0661]], "relaxed_in": "r²SCAN", "starting_structure": "a calculated one from the Alexandria database"}, "ground_state": {"method": "r²SCAN", "program": "our DFT code", "energy_above_hull_meV_per_atom": 5, "magnetic_order": "none"}, "notes_on_the_results": {"notes": ["By Löwdin's projections in our DFT code, Pt's d orbitals hold 9.23 electrons, and dxy + dx²−y² − (dxz + dyz)/2 − dz² is −0.03, with z along the axis of Vzz. These counts move charge from anions to cations, so they compare only between sites with like neighbours, and to about 0.03 electron. A positive imbalance makes Vzz more positive, but uneven p orbitals, which aren't counted, often outweigh it.", "The gradient at Pd1, Pd2, Pd3 and Pt is what is left of large parts that cancel. In our repeats of gradients over 0.3 × 10²¹ V/m² that passed our other checks, our DFT code's and VASP's sizes differed by over a quarter at 3 of 36 sites of Pd.", "At Sr1, Sr2, Sr3, Sr4, Pd1, Pd2 and Pd3, a coarser mesh of k-points may change the gradient by up to a quarter, or by 0.04 × 10²¹ V/m² where it is small."]}, "run_times": {"this_property": ["Our DFT code, r²SCAN single point with electric field gradients (8 atoms, 1,820 k-points): 2.2 min on 4 vCPUs (Intel Xeon).", "Our DFT code, r²SCAN single point with electric field gradients on a coarser k-mesh as a check (8 atoms, 880 k-points): 89 s on 4 vCPUs (Intel Xeon).", "Our DFT code, r²SCAN single point (8 atoms, 432 k-points): 53 s on 4 vCPUs (AMD EPYC).", "Together these used 18 vCPU-minutes."]}}